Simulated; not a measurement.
{"fragment": "CuCl", "formula": "CuCl", "covered_by": "CH3CH(CH2)CH3*, 5 in the cell, or 3.4 a nm²", "abbreviations": {"CH3CH(CH2)CH3": "isobutyl, C4H9"}, "face": "θ-CuAl₂(001)", "about": "Part of a network of reactions for the thermal atomic layer deposition of CuAl2 on itself. The slab was cut from the crystal at rev-vdW-DF2's lattice (a = 6.044, c = 4.870 Å), and is 7.1 Å thick, with its lowest 55% of atoms held and Al outermost. In rev-vdW-DF2 it had the lowest surface energy of 29 endings of 9 low-index faces that aren't polar, each in its smallest cell, at chemical potentials midway between those of the film's equilibria with its two neighbouring solids. In rev-vdW-DF2's tests of this slab with Cl, CO and an adatom, a finer k-mesh than the energies' moved an energy of adsorption by up to 0.07 eV (5.8%), a wider cell (where the site was the same) by 0.02 eV (1.8%), and more held layers by 0.10 eV (8.0%), where the percentages are of those energies' mean size. The film is taken to be this form of the crystal, though it may grow in another, or be amorphous.", "method": "Plane-wave PAW DFT in our DFT code. rev-vdW-DF2 made the structures and vibrations, from starts that learned potentials proposed, and r²SCAN+rVV10, optB88-vdW and RPBE are single points on those structures. optB88-vdW is close kin to rev-vdW-DF2, so their agreement shows little. RPBE has no dispersion, so it binds large fragments too weakly, to the slab and to each other. A star marks what is adsorbed. Energies are electronic, with no zero-point energy unless they say so. PET-MAD ran with D3 dispersion. The slab is Al64Cu24, with its lowest 48 atoms held, in a cell of 1.46 nm² by 25 Å, with a dipole correction. Its k-mesh is 3×3 for structures and 3×3 for energies, which are extrapolated from a Gaussian smearing of 0.2 eV. Each energy had a search for lower electronic states. rev-vdW-DF2's also tested for a magnet, and the other methods have spin only where it found one. In a bond or a structure the slab's atoms are marked (s) and the layer's (l), and z is from the slab's highest atom under the layer alone. Atoms count as bonded within 1.22 times the sum of their covalent radii plus 0.1 Å, and hollows of different stacking aren't told apart. Wavenumbers are with the slab held still, so by the reduced mass the stretch of a bond to one of its atoms is too low, by up to about half where that atom is much the lighter. The layer is held still too, so the stretch of a heavy atom's bond to one of its light atoms can be several times too low. The layer's copies are spectators, and whatever the equation names is added to them. Every structure has that same count, which stay whole on the slab but are arranged anew, and its energy is taken against the layer alone, as its own search arranged it, which needn't be the lowest way. What is added can squeeze the spectators into the rest of a small cell, which can cost more than on a wide face at this coverage. Only a metal atom that is added, bare or in a complex, may bond to spectators, and not if one of its ligands is their like. Any other bond to one counts as another species, and so as another step. Whether such a layer would form, or last at a process's temperature, isn't tested here.", "the_layer_alone_in_rev-vdW-DF2": {"copies_by_their_bonds": {"C to 1 Al": 5}, "it_rebuilds_the_face": "It moves atoms of the slab by up to about 1.0 Å."}, "known_errors": ["Against 9 binding energies of H, O and small molecules on Ru, Rh and Ir, derived from measurements, the mean absolute error was 0.33 eV (29% of the mean size) in rev-vdW-DF2, 0.49 (43%) in r²SCAN+rVV10, 0.33 (29%) in optB88-vdW and 0.29 (25%) in RPBE. In rev-vdW-DF2, all of them were too strong. RPBE's error is mostly that of NH₃ and two alkanes, which it binds too weakly or not at all. In rev-vdW-DF2, 7 differences between them of over 0.2 eV (0.61 on average) were 25% off, and 100% had the right sign. So rev-vdW-DF2 missed our pass mark (0.2 eV and 25%, with differences under 50% off and 85% right in sign). Trends between faces are barely tested. No measured case had a halogen, a precursor or a large ligand, or was on Mo or a compound.", "In all 26 whole reactions that were checked against tabulated enthalpies (of metal halides, carbonyls and RuO₄), all four methods put the way from the gaseous precursor to the film too far uphill, by a mean 1.6 to 1.9 eV a molecule (47% to 57% of the mean size). Their spread doesn't show this error, and how it's shared among the steps is unknown.", "That check is of clean faces. Among spectators only two values were checked, water's binding among O on Ru and CO's barrier to burning among O on Rh (with 0.44 of a layer, against the measured 0.5), and the mean absolute error was 0.18 eV (20% of the mean size) in rev-vdW-DF2, 0.33 (37%) in r²SCAN+rVV10, 0.18 (21%) in optB88-vdW and 0.27 (30%) in RPBE. These are too few for a pass.", "A lower arrangement may exist. A fragment that is no step's reactant has seldom had such a start.", "Of 161 random states and tops on covered faces, a search twice as long from another seed found one lower by over 0.1 eV for 29 (18%), by 1.12 eV at most, and only a higher one for 25. It found one for 1 of the 2 that had none.", "In 14 random cases with no spin in the narrower cells, VASP's r²SCAN+rVV10 gave the saddles' heights over their two ends within 0.008 eV of this program's on average (1.0% of their mean size), and 0.04 eV at worst."], "search": "The learned potential PET-MAD relaxed 112 starts, and then 64 changes to the lowest. The starts brought the free molecule down onto the layer or into a hole in it, or took its poses from the clean face, so a lower form may lie behind a barrier. Some were set aside, as it broke up (7 starts). Another learned potential relaxed the lowest again. DFT relaxed 5 of the proposed structures.", "reaction": "CuCl(g) → CuCl*", "its_energy_eV": {"covered": {"rev-vdW-DF2": -3.28, "r²SCAN+rVV10": -3.65, "optB88-vdW": -3.3, "RPBE": -2.2, "range": "1.45 eV, 47% of their mean size (0.37 eV without RPBE)", "signs": "agree"}, "clean": {"rev-vdW-DF2": -3.32, "r²SCAN+rVV10": -3.65, "optB88-vdW": -3.34, "RPBE": -2.73}}, "rise_from_the_clean_face_eV": {"rev-vdW-DF2": 0.05, "r²SCAN+rVV10": 0.0, "optB88-vdW": 0.03, "RPBE": 0.52, "range": "0.52 eV, 347% of their mean size (0.05 eV without RPBE)", "signs": "too near zero to tell"}, "entrance": "PET-MAD pressed the molecule through the layer onto the slab and lifted it off in several ways, and DFT relaxed only the highest point of the lowest one or two, with the height of its centre held and springs that keep its bonds from stretching far, which can raise it. A point whose layer then moved by over 0.8 Å is passed over, so the easiest way in may be lower. It lay 6.5 Å from the slab, and at -0.84 eV against the free molecule in rev-vdW-DF2. So no clear barrier over the gas was seen, but the potential may hide one further in. The layer moved by up to 0.3 Å in that relaxation, so a point further in may lie higher.", "in_rev-vdW-DF2": {"bonded": "Cu to 4 Al and 1 Cu; Cl to 1 Al", "bonded_on_the_clean_face": "Cu to 4 Al and 1 Cu; Cl to 1 Al", "bonds_to_the_slab_Å": {"Cu1–Cu(s)": [2.38], "Cu1–Al(s)": [2.42, 2.57, 2.66, 2.94], "Cl2–Al(s)": [2.42]}, "own_bonds_Å": {"Cu1–Cl2": 2.27}, "bader_charge_e": -1.1, "bader_charges_e": {"Cu1": -0.39, "Cl2": -0.71}, "work_function_eV": {"the_layer_alone": 4.15, "with_it": 4.26}, "wavenumbers_cm-1": "59 87 111 129 161 281", "to_the_nearest_spectators_Å": ["Cu1–H(l) 2.44", "Cl2–H(l) 2.75", "Cl2–H(l) 2.79"], "structure_Å": "Cu1 0.00 0.00 0.75; Cl2 -0.99 -1.54 2.09; Cu(s) -0.31 -0.22 -1.60; Al(s) 0.68 1.97 -0.48; Al(s) 1.95 -0.98 -0.60; Al(s) -2.55 0.57 -0.61; Al(s) -1.23 -2.15 -0.24; H(l) 1.79 0.90 2.14; H(l) -2.48 -3.85 2.07; H(l) -3.72 -1.01 2.39"}, "doubts": ["Some of these results are doubtful; see the notes after them."], "notes_on_the_results": {"doubts": ["CuCl*, with the layer, moves an atom of the slab by about 0.87 Å, so it doesn't simply lie on the face as that was cut.", "In rev-vdW-DF2 2 of 7 starts of CuCl* on the clean face didn't stay as they were. The lowest of those became Cu* + Cl*, 0.13 eV below the given state, which may be short-lived."]}, "run_times": ["a search for a fragment's layers with the learned potential PET-MAD (218 atoms): 6,334 s on 16 vCPUs (AMD EPYC).", "anneals by molecular dynamics, and relaxations with a learned potential, and not DFT (153 atoms): 160 s on one shared H100.", "relaxations with a learned potential, and not DFT, 2 runs (153 to 155 atoms): 2 s each on one shared H100.", "rev-vdW-DF2 relaxation of a slab in our DFT code, 5 runs (153 atoms): 159 to 593 s each on 16 vCPUs (AMD EPYC, Intel Xeon).", "rev-vdW-DF2 single point on a slab in our DFT code, with a search for lower electronic states, 7 runs (153 to 155 atoms): 48 to 750 s each on 16 vCPUs (AMD EPYC, Intel Xeon).", "a search for a fragment's poses with the learned potential PET-MAD (90 atoms): 260 s on 16 vCPUs (AMD EPYC).", "a search for a fragment's poses among spectators with the learned potential PET-MAD (155 atoms): 3,915 s on 16 vCPUs (Intel Xeon).", "rev-vdW-DF2 relaxation of a slab in our DFT code, 5 runs (155 atoms): 275 to 1,508 s each on 32 vCPUs (AMD EPYC, Intel Xeon).", "r²SCAN+rVV10 single point on a slab in our DFT code, with a search for lower electronic states, 4 runs (153 to 155 atoms): 183 to 653 s each on 16 vCPUs (AMD EPYC, Intel Xeon).", "optB88-vdW single point on a slab in our DFT code, with a search for lower electronic states, 4 runs (153 to 155 atoms): 60 to 235 s each on 16 vCPUs (AMD EPYC, Intel Xeon).", "RPBE single point on a slab in our DFT code, with a search for lower electronic states, 4 runs (153 to 155 atoms): 46 to 131 s each on 16 vCPUs (AMD EPYC, Intel Xeon).", "rev-vdW-DF2 force constants of an adsorbate by finite differences in our DFT code (155 atoms): 1,038 s on 16 vCPUs (Intel Xeon).", "rev-vdW-DF2 relaxation with a molecule's height held in our DFT code, with the learned potential PET-MAD choosing the steps, 2 runs (155 atoms): 160 to 271 s each on 32 vCPUs (AMD EPYC)."]}